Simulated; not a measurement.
{"film": "amorphous In₂O₃", "defect": "one added H", "series": "Added H atoms in amorphous In₂O₃, from site to site", "method": "Plane-wave PAW DFT in our DFT code, at the one k-point (¼, ¼, ¼) and at the film's own fixed lattice. r²SCAN found the structures, with the middle of a smooth cutoff at 330 eV in the searches and then at 540 eV. HSE06, DD-PBE0 and HISS are single points at those structures, at 510 eV. DD-PBE0 has 1/ε∞ = 0.243 of exact exchange, by the film's calculated ε∞, and HISS is a double range-separated hybrid. An even number of electrons was relaxed without spin, and then tested for a lower magnetic state in r²SCAN, but in the hybrids only at saddles with a narrow gap. \"HSE06, relaxed\" is no single point, but has each structure converged again in HSE06. At each charge DFT relaxed starting structures about the site, and for a full shell that stayed there a learned potential proposed more. The lowest form at the site was taken, which needn't be the lowest in the cell. Where hops were searched, it then settled, step by step, into any lower minimum that it reaches with its electrons kept, either over less than 0.2 eV or, if that minimum is no hop away, by a way no higher than its lowest hop. Values are for the settled form unless they say otherwise. H was searched throughout one sphere, of radius 3.5 Å about an O, so its forms lie at different places. At +1 it's a hydroxyl. At −1 it was searched as H⁻ on metal, and separately as a hydroxyl beside two electrons that metals trap within 4.2 Å of the H, and a level takes the lower of those in each method unless it says otherwise. That second search mostly began by drawing two metals together as the O between them made way. It had no learned potential, hops or settling, so how fast its form arises is unknown, and charge 0 wasn't started from it. A hop moves an O or H by over 1.5 Å to another site, or changes what an H is bonded to. It keeps any trapped electrons at every minimum and saddle on its way, and in r²SCAN has a barrier back of at least 0.15 eV. Its barrier is r²SCAN's highest saddle over the start, with no zero-point energy or correction for images. Where it has several, those within 0.1 eV of that one were tested too, and some lower ones, as where its prefactor is large. Its rate adds the waiting time over any of them that lengthens the wait by a quarter or more in some method. An untested one may still be the slowest. A rate is along that one way, and counts no time in any minimum but the start. A hop's end may fall further. A single hop may be undone, so these aren't the activation energies of diffusion. Climbing-image nudged elastic bands (NEBs) ran towards the likeliest neighbouring minima. A saddle was sought at each hump, and any that converged was relaxed down both sides, until saddles, or NEBs with no hump, joined the two ends, or a few rounds had run. The lowest hops found are given, with each sort of end in turn. Rates are from harmonic transition-state theory with quantum modes and no thermal expansion, times Skodje and Truhlar's tunnelling factor for a parabolic barrier. A prefactor is one saddle's rate divided by exp(−barrier/kT), so it includes the zero-point energy, which the barrier leaves out. Every method's rate has r²SCAN's prefactor, in which any other mode within 15 cm⁻¹ of zero counts as 15. The modes are the whole cell's, at the lower cutoff. Structures and charges are r²SCAN's. In, Ga and Zn count as bonded to O within 2.65, 2.35 and 2.5 Å, and to H within 2.45, 2.2 and 2.25. A bond to O is broken or made if it passes that by 0.15 Å on both sides. Coordinates are in Å from the O, the vacant site, the H or the middle of two H.", "film's_making": "The film is modelled by 7 cubic, periodic and stoichiometric cells of 180 atoms, with no surface and no hydrogen of their own. A learned potential cooled each from a melt, at 30 K/ps from 1,900 to 700 K, at no pressure. Most compositions were cooled more slowly, but those like this one then tend to crystallise. 5 more of this film's cells were dropped for beginning to crystallise. r²SCAN relaxed the cells to zero pressure, though a cube keeps a shear stress of about 1 GPa, and aged them: it put a vacancy (neutral, and +2) or a proton at each O, or a hydride beside each metal atom, relaxed, undid that and relaxed again, and kept any form that was over 0.04 eV lower with no O–O or metal–metal bond. A wider search can still find lower ones. A sputtered or ALD film isn't made so, and its structure may differ.", "known_errors": "At 34 sites r²SCAN's search was repeated with twice the effort and another seed. Of their 50 lowest barriers, 37 stayed within 0.05 eV. The rest moved by a median of 24%, and three several-fold, mostly as the defect began in another form. At the full cutoff and with opposite finite differences, 12 hops' r²SCAN prefactors moved by 0.08 of a decade (root mean square; 20%), but the harmonic approximation itself wasn't tested. Converged again in cells eight times as large, in r²SCAN at the lower cutoff, 61 barriers moved by 0.10 eV (root mean square; 12% of their mean), and most where the defect rearranges the film widely. Nine more had saddles whose filled level lay over r²SCAN's conduction edge or within 0.3 eV of it, and at least four of those ionised. Even with their electrons kept at the defect, the nine fell by 25% on average (17% in HSE06 at those structures), and two by over 75%. At the same structures, 31 r²SCAN barriers differed in VASP by 0.05 eV (root mean square; 6%). Against the RPA at the same structures, 36 barriers of defects with H were on average 12% lower in r²SCAN, and 7 to 8% in HSE06 and DD-PBE0, while HISS's scattered by 12%. For 24 of bare vacancies, the root mean square difference was 5% in HSE06 and DD-PBE0, 10% in r²SCAN and 14% in HISS. ", "lab_check": "We found no measurement of single hops in a film, or of H⁻'s, so only H⁺'s long-range diffusion was tested. For H⁺ in crystalline In₂O₃, HSE06's diffusivity at 450 °C was 6 times the measured one, within our bar of 30 times, but its activation energy was 44% (0.21 eV) too high, which misses our bar of 25%. In amorphous InGaZnO₄, HSE06's diffusivity (a geometric mean of eight cells) was off from four measured ones by a factor of 12 (from the logarithms' root mean square), within the bar of 30, being about 12 times too low at 100 °C and 19 times too high at 400. Its activation energy was 54% (0.44 eV) over the slope through those four, which misses the bar of 25%, and the other methods' were 46 to 68% over. The search was widened after the first comparison, in which HSE06 had a factor of 14 and 61%. The four are from one study, by way of a later paper's figure, of films rich in H whose ratio we took to be 1:1:1, and don't lie on one line: deuterium's slope up to 200 °C is 0.89 eV, and H's from 300 °C is 1.29. In crystalline ZnO, where we set no bar as measured slopes disagree, HSE06's diffusivity at 300 °C was about 85 times two measured ones, which traps may lower. Models of films' anneals and transistors' drift that were built on like calculations have missed their tests against measurements.", "cell": {"atoms": "In72 O108", "side_Å": 13.43, "film's_density_g/cm³": 6.77}, "site": "cell 5, site 153, an O that was chosen at random, apart from its cell's others", "charges": [{"charge": "+1", "start": {"hydrogen_is": "a hydroxyl", "hydrogen": [{"nearest_O_Å": 0.976, "next_O_Å": 1.9, "between_those_O_Å": 2.66, "nearest_O's_metals": "In at 2.19 Å (6 O), In at 2.32 Å (6 O), In at 2.43 Å (7 O)", "Bader_charge_e": 0.58}]}, "search": "16 relaxations at neighbouring places, 19 NEBs and 22 saddles", "hops": [{"hop": "the proton moves to another O", "saddles_on_the_way": 2, "H_moves_Å": [2.74], "film's_change": {"furthest_move": "In by 0.33 Å", "bonds_broken": "1 In–O", "bonds_made": "1 In–O"}, "saddle": {"its_unstable_mode_moves_most": "H", "hydrogen": [{"nearest_O_Å": 1.201, "next_O_Å": 1.25, "between_those_O_Å": 2.4, "nearest_O's_metals": "In at 2.10 Å (6 O), In at 2.13 Å (6 O), In at 2.57 Å (6 O)", "Bader_charge_e": 0.6}], "atoms_within_3.5_Å_of_the_moving_H_xyz": "H 0.00 0.00 0.00; O -0.41 -0.72 -0.87; O 0.17 0.40 1.17; In -1.46 -0.98 1.47; In 0.92 -2.27 -0.45; O -2.74 0.35 0.38; O 2.66 -0.90 -0.27; In 0.07 2.73 1.10; O 1.48 1.14 -2.31; In 0.09 -0.49 -2.93; O -0.38 -2.82 1.20; O -0.92 2.98 -0.73; O 2.14 2.27 0.81; In 2.88 1.27 -0.80; In 2.04 0.83 2.38; In -2.55 1.60 -1.26; O -1.15 1.27 -2.90", "imaginary_wavenumber_cm⁻¹": 980}, "end": {"hydrogen_is": "a hydroxyl", "hydrogen": [{"nearest_O_Å": 0.988, "next_O_Å": 1.69, "between_those_O_Å": 2.66, "nearest_O's_metals": "In at 2.23 Å (6 O), In at 2.28 Å (6 O), In at 2.33 Å (5 O)", "Bader_charge_e": 0.6}]}, "end_over_the_start_eV": {"r²SCAN": 0.05, "HSE06": -0.03, "DD-PBE0": -0.02, "HISS": -0.15, "HSE06, relaxed": -0.02}, "barrier_eV": {"r²SCAN": 0.62, "HSE06": 0.62, "DD-PBE0": 0.63, "HISS": 0.68, "HSE06, relaxed": 0.62}, "barrier's_range_across_methods": {"eV": 0.06, "percent_of_their_mean": 10}, "zero-point_change_eV": -0.12, "other_saddles_that_slow_it": [{"over_r²SCAN's_highest_eV": {"r²SCAN": -0.08, "HSE06": -0.09, "DD-PBE0": -0.1, "HISS": -0.16}, "imaginary_wavenumber_cm⁻¹": 110, "zero-point_change_eV": -0.01, "prefactor_THz": {"100 °C": 40.0, "250 °C": 42.0, "400 °C": 42.0}}], "rates": {"100 °C": {"prefactor_THz": 500.0, "log10_of_the_rate_per_second": {"r²SCAN": 6.0, "HSE06": 6.0, "DD-PBE0": 6.0, "HISS": 5.5, "HSE06, relaxed": 6.1}, "range_in_decades": 0.6, "H's_rate_over_D's": 1.8}, "250 °C": {"prefactor_THz": 200.0, "log10_of_the_rate_per_second": {"r²SCAN": 8.1, "HSE06": 8.1, "DD-PBE0": 8.1, "HISS": 7.7, "HSE06, relaxed": 8.1}, "range_in_decades": 0.4, "H's_rate_over_D's": 1.7}, "400 °C": {"prefactor_THz": 120.0, "log10_of_the_rate_per_second": {"r²SCAN": 9.2, "HSE06": 9.2, "DD-PBE0": 9.2, "HISS": 8.9, "HSE06, relaxed": 9.2}, "range_in_decades": 0.3, "H's_rate_over_D's": 1.6}}, "notes": ["Its rates, and H's over D's (in r²SCAN), count the other saddle given too, while the barrier and the prefactor beside them are those of r²SCAN's highest alone. A height over it is from single points at both saddles, as the search left them, with spin tested only at a narrow gap. Relaxed HSE06 takes HSE06's."]}, {"hop": "the proton moves to another O", "saddles_on_the_way": 3, "at_the_highest": "H turns on its O", "H_moves_Å": [4.66], "film's_change": {"furthest_move": "O by 1.60 Å", "move_over_0.5_Å": "3 O", "bonds_broken": "2 In–O", "bonds_made": "2 In–O"}, "saddle": {"its_unstable_mode_moves_most": "H", "hydrogen": [{"nearest_O_Å": 0.975, "next_O_Å": 1.94, "between_those_O_Å": 2.74, "nearest_O's_metals": "In at 2.08 Å (5 O), In at 2.17 Å (6 O)", "Bader_charge_e": 0.56}], "atoms_within_3.5_Å_of_the_moving_H_xyz": "H 0.00 0.00 0.00; O -0.10 -0.47 0.85; O 1.45 0.73 -1.07; In 2.04 -0.68 0.56; O -1.95 -0.07 -1.12; In -1.96 0.43 1.13; In -0.04 0.28 -2.46; O 0.94 -1.66 -2.41; O -1.48 2.45 1.28; O 1.65 -2.81 0.93; O 3.20 1.00 1.01", "imaginary_wavenumber_cm⁻¹": 260}, "end": {"hydrogen_is": "a hydroxyl", "hydrogen": [{"nearest_O_Å": 0.968, "next_O_Å": 2.15, "between_those_O_Å": 2.72, "nearest_O's_metals": "In at 2.13 Å (5 O), In at 2.20 Å (6 O), In at 2.63 Å (6 O)", "Bader_charge_e": 0.56}]}, "end_over_the_start_eV": {"r²SCAN": 0.43, "HSE06": 0.35, "DD-PBE0": 0.36, "HISS": 0.22, "HSE06, relaxed": 0.37}, "barrier_eV": {"r²SCAN": 0.79, "HSE06": 0.67, "DD-PBE0": 0.68, "HISS": 0.51, "HSE06, relaxed": 0.69}, "barrier's_range_across_methods": {"eV": 0.28, "percent_of_their_mean": 42}, "zero-point_change_eV": 0.03, "other_saddles_that_slow_it": [{"over_r²SCAN's_highest_eV": {"r²SCAN": -0.05, "HSE06": 0.02, "DD-PBE0": 0.02, "HISS": 0.15}, "imaginary_wavenumber_cm⁻¹": 704, "zero-point_change_eV": -0.09, "prefactor_THz": {"100 °C": 55.0, "250 °C": 24.0, "400 °C": 15.0}}, {"over_r²SCAN's_highest_eV": {"r²SCAN": -0.22, "HSE06": -0.08, "DD-PBE0": -0.09, "HISS": 0.1}, "imaginary_wavenumber_cm⁻¹": 368, "zero-point_change_eV": -0.04, "prefactor_THz": {"100 °C": 52.0, "250 °C": 48.0, "400 °C": 47.0}}], "rates": {"100 °C": {"prefactor_THz": 0.65, "log10_of_the_rate_per_second": {"r²SCAN": 1.1, "HSE06": 2.8, "DD-PBE0": 2.6, "HISS": 4.5, "HSE06, relaxed": 2.5}, "range_in_decades": 3.4, "H's_rate_over_D's": 1.3}, "250 °C": {"prefactor_THz": 0.78, "log10_of_the_rate_per_second": {"r²SCAN": 4.3, "HSE06": 5.4, "DD-PBE0": 5.3, "HISS": 6.7, "HSE06, relaxed": 5.2}, "range_in_decades": 2.4, "H's_rate_over_D's": 1.2}, "400 °C": {"prefactor_THz": 0.84, "log10_of_the_rate_per_second": {"r²SCAN": 6.0, "HSE06": 6.9, "DD-PBE0": 6.8, "HISS": 7.8, "HSE06, relaxed": 6.7}, "range_in_decades": 1.8, "H's_rate_over_D's": 1.2}}, "notes": ["Its rates, and H's over D's (in r²SCAN), count the other saddles given too, while the barrier and the prefactor beside them are those of r²SCAN's highest alone. A height over it is from single points at both saddles, as the search left them, with spin tested only at a narrow gap. Relaxed HSE06 takes HSE06's."]}, {"hop": "the proton moves to another O", "saddles_on_the_way": 2, "H_moves_Å": [4.36], "film's_change": {"furthest_move": "O by 0.63 Å", "move_over_0.5_Å": "2 O", "bonds_made": "1 In–O"}, "saddle": {"its_unstable_mode_moves_most": "H", "hydrogen": [{"nearest_O_Å": 1.201, "next_O_Å": 1.22, "between_those_O_Å": 2.35, "nearest_O's_metals": "In at 2.26 Å (6 O), In at 2.26 Å (6 O), In at 2.46 Å (7 O), In at 2.50 Å (6 O)", "Bader_charge_e": 0.57}], "atoms_within_3.5_Å_of_the_moving_H_xyz": "H 0.00 0.00 0.00; O 0.41 1.13 0.04; O -0.80 -0.85 -0.38; In -1.83 1.15 -0.30; In 0.53 -0.05 -2.12; In 0.18 0.20 2.35; O 1.91 -0.86 1.51; O 1.91 -1.45 -1.20; O -1.55 1.33 1.93; In 1.12 -2.63 0.68; O -1.28 1.00 -2.62; In 3.15 -0.05 -0.10; O 2.34 1.21 -2.02; O -0.21 -1.90 2.78; In 1.68 2.82 0.82; In -1.47 -2.76 -1.38", "imaginary_wavenumber_cm⁻¹": 1044}, "end": {"hydrogen_is": "a hydroxyl", "hydrogen": [{"nearest_O_Å": 0.971, "next_O_Å": 2.35, "between_those_O_Å": 3.23, "nearest_O's_metals": "In at 2.22 Å (6 O), In at 2.27 Å (5 O)", "Bader_charge_e": 0.55}]}, "end_over_the_start_eV": {"r²SCAN": 0.03, "HSE06": 0.11, "DD-PBE0": 0.1, "HISS": 0.16, "HSE06, relaxed": 0.11}, "barrier_eV": {"r²SCAN": 0.84, "HSE06": 0.91, "DD-PBE0": 0.91, "HISS": 1.01, "HSE06, relaxed": 0.91}, "barrier's_range_across_methods": {"eV": 0.17, "percent_of_their_mean": 18}, "zero-point_change_eV": -0.14, "rates": {"100 °C": {"prefactor_THz": 1800.0, "log10_of_the_rate_per_second": {"r²SCAN": 3.9, "HSE06": 3.0, "DD-PBE0": 3.0, "HISS": 1.6, "HSE06, relaxed": 3.0}, "range_in_decades": 2.2, "H's_rate_over_D's": 5.4}, "250 °C": {"prefactor_THz": 450.0, "log10_of_the_rate_per_second": {"r²SCAN": 6.5, "HSE06": 5.9, "DD-PBE0": 5.9, "HISS": 4.9, "HSE06, relaxed": 5.9}, "range_in_decades": 1.6, "H's_rate_over_D's": 3.2}, "400 °C": {"prefactor_THz": 230.0, "log10_of_the_rate_per_second": {"r²SCAN": 8.0, "HSE06": 7.6, "DD-PBE0": 7.6, "HISS": 6.8, "HSE06, relaxed": 7.5}, "range_in_decades": 1.2, "H's_rate_over_D's": 2.5}}}]}, {"charge": "−1", "start": {"hydrogen_is": "H on metal", "hydrogen": [{"nearest_O_Å": 2.658, "its_metals": "In at 1.94 Å (5 O), In at 2.08 Å (5 O)", "Bader_charge_e": -0.47}]}, "search": "22 relaxations at neighbouring places, 14 NEBs and 21 saddles", "ionising": "It can give electrons to the conduction band, as it becomes a hydroxyl. In r²SCAN the lowest such way found has its top 0.88 eV over the start. That is only an upper bound, and has no rate, since the band lies well over its true edge at this k-point.", "hops": [{"hop": "H moves among the metals", "saddles_on_the_way": 2, "H_moves_Å": [1.8], "film's_change": {"furthest_move": "O by 1.73 Å", "move_over_0.5_Å": "1 O", "bonds_broken": "1 In–O", "bonds_made": "4 In–O"}, "saddle": {"its_unstable_mode_moves_most": "H", "hydrogen": [{"nearest_O_Å": 2.469, "its_metals": "In at 1.91 Å (5 O), In at 2.21 Å (5 O)", "Bader_charge_e": -0.47}], "atoms_within_3.5_Å_of_the_moving_H_xyz": "H 0.00 0.00 0.00; In -0.18 -1.83 -0.52; In 0.01 1.06 1.94; O 1.84 1.30 1.00; In 1.25 1.93 -0.93; O -1.58 -0.66 -1.83; O -0.42 2.56 0.36; O -0.02 -2.08 1.69; O 2.10 -1.90 -0.29; O -1.73 0.21 2.63; In 3.27 -0.21 0.36; O -2.29 -2.38 0.30; O 2.97 0.91 -1.39", "imaginary_wavenumber_cm⁻¹": 111}, "end": {"hydrogen_is": "H on metal", "hydrogen": [{"nearest_O_Å": 2.52, "its_metals": "In at 1.89 Å (5 O), In at 2.00 Å (5 O)", "Bader_charge_e": -0.45}]}, "end_over_the_start_eV": {"r²SCAN": 0.07, "HSE06": 0.12, "DD-PBE0": 0.12, "HISS": 0.19, "HSE06, relaxed": 0.12}, "barrier_eV": {"r²SCAN": 0.28, "HSE06": 0.27, "DD-PBE0": 0.27, "HISS": 0.29, "HSE06, relaxed": 0.29}, "barrier's_range_across_methods": {"eV": 0.03, "percent_of_their_mean": 9}, "zero-point_change_eV": -0.02, "other_saddles_that_slow_it": [{"over_r²SCAN's_highest_eV": {"r²SCAN": -0.03, "HSE06": 0.01, "DD-PBE0": 0.01, "HISS": 0.04}, "imaginary_wavenumber_cm⁻¹": 102, "zero-point_change_eV": -0.01, "prefactor_THz": {"100 °C": 1.6, "250 °C": 1.6, "400 °C": 1.6}}], "rates": {"100 °C": {"prefactor_THz": 2.6, "log10_of_the_rate_per_second": {"r²SCAN": 8.5, "HSE06": 8.3, "DD-PBE0": 8.3, "HISS": 7.7, "HSE06, relaxed": 8.1}, "range_in_decades": 0.8, "H's_rate_over_D's": 1.0}, "250 °C": {"prefactor_THz": 2.4, "log10_of_the_rate_per_second": {"r²SCAN": 9.5, "HSE06": 9.4, "DD-PBE0": 9.4, "HISS": 8.9, "HSE06, relaxed": 9.2}, "range_in_decades": 0.6, "H's_rate_over_D's": 1.0}, "400 °C": {"prefactor_THz": 2.4, "log10_of_the_rate_per_second": {"r²SCAN": 10.0, "HSE06": 9.9, "DD-PBE0": 10.0, "HISS": 9.6, "HSE06, relaxed": 9.8}, "range_in_decades": 0.4, "H's_rate_over_D's": 1.0}}, "notes": ["Its rates, and H's over D's (in r²SCAN), count the other saddle given too, while the barrier and the prefactor beside them are those of r²SCAN's highest alone. A height over it is from single points at both saddles, as the search left them, with spin tested only at a narrow gap. Relaxed HSE06 takes HSE06's."]}, {"hop": "H moves among the metals", "saddles_on_the_way": 2, "H_moves_Å": [2.49], "film's_change": {"furthest_move": "O by 1.68 Å", "move_over_0.5_Å": "3 O", "bonds_broken": "4 In–O", "bonds_made": "6 In–O"}, "saddle": {"its_unstable_mode_moves_most": "H", "hydrogen": [{"nearest_O_Å": 2.366, "its_metals": "In at 2.18 Å (5 O), In at 2.22 Å (5 O), In at 2.28 Å (5 O)", "Bader_charge_e": -0.47}], "atoms_within_3.5_Å_of_the_moving_H_xyz": "H 0.00 0.00 0.00; In 1.48 1.11 1.16; In -1.52 -0.64 -1.48; In -0.29 -1.71 1.48; O 0.14 0.13 2.36; O 0.36 -0.36 -2.39; O -2.13 1.26 -0.68; O -0.60 -2.43 -0.64; O 1.64 -1.91 0.72; In 1.46 -1.97 -1.47; O 1.19 2.59 -0.47; In -0.75 2.81 -1.19; In -2.97 0.50 1.12; O -2.41 -1.42 1.96", "imaginary_wavenumber_cm⁻¹": 269}, "end": {"hydrogen_is": "H on metal", "hydrogen": [{"nearest_O_Å": 2.325, "its_metals": "In at 1.87 Å (5 O), In at 1.95 Å (5 O), In at 2.27 Å (5 O)", "Bader_charge_e": -0.46}]}, "end_over_the_start_eV": {"r²SCAN": 0.59, "HSE06": 0.62, "DD-PBE0": 0.62, "HISS": 0.75}, "barrier_eV": {"r²SCAN": 0.93, "HSE06": 0.93, "DD-PBE0": 0.93, "HISS": 1.06, "HSE06, relaxed": 0.91}, "barrier's_range_across_methods": {"eV": 0.15, "percent_of_their_mean": 16}, "zero-point_change_eV": -0.06, "rates": {"100 °C": {"prefactor_THz": 140.0, "log10_of_the_rate_per_second": {"HSE06": 1.6, "DD-PBE0": 1.6, "HISS": -0.2, "HSE06, relaxed": 1.9}, "range_in_decades": 2.1, "H's_rate_over_D's": 1.4}, "250 °C": {"prefactor_THz": 110.0, "log10_of_the_rate_per_second": {"HSE06": 5.1, "DD-PBE0": 5.1, "HISS": 3.8, "HSE06, relaxed": 5.3}, "range_in_decades": 1.5, "H's_rate_over_D's": 1.3}, "400 °C": {"prefactor_THz": 99.0, "log10_of_the_rate_per_second": {"HSE06": 7.1, "DD-PBE0": 7.1, "HISS": 6.0, "HSE06, relaxed": 7.2}, "range_in_decades": 1.1, "H's_rate_over_D's": 1.2}}, "notes": ["At the saddle, in r²SCAN, the highest filled level lies over the conduction edge or within 0.3 eV of it, so in a larger cell the band may take its electrons.", "At the end, relaxing in HSE06 led to another structure, with a move of 0.8 Å, so that has no value."]}]}], "note_on_the_runs": "A run of rough relaxations has up to four, with the time of all and the steps of the longest.", "run_times": ["rough r²SCAN relaxations of a search, in our DFT code, 10 runs (181 atoms): 166 to 661 s each on 8 vCPUs (AMD EPYC, Intel Xeon).", "rough r²SCAN bands, with their saddles and descents, in our DFT code, 33 runs (181 atoms): 170 to 3,239 s each on 8 vCPUs (AMD EPYC).", "r²SCAN saddle search and single point, in our DFT code, 6 runs (181 atoms): 339 to 842 s each on 8 vCPUs (AMD EPYC).", "single points in HSE06, DD-PBE0, HISS, with the search for lower states, in our DFT code, 10 runs (181 atoms): 41 to 118 s each on one H200.", "HSE06 saddle search and single point, in our DFT code, 5 runs (181 atoms): 37 to 43 s each on one H200.", "r²SCAN relaxation and single point, in our DFT code, 5 runs (181 atoms): 285 to 345 s each on 8 vCPUs (AMD EPYC).", "HSE06 relaxation and single point, in our DFT code, 5 runs (181 atoms): 21 to 27 s each on one H200.", "the whole cell's rough r²SCAN force constants, by finite differences, in our DFT code, 7 runs (181 atoms): 233 to 295 s each on one H200.", "the whole cell's rough r²SCAN force constants, by finite differences, in our DFT code, 4 runs (181 atoms): 234 to 266 s each on one H100.", "single points in r²SCAN, HSE06, DD-PBE0, HISS, with the search for lower states, in our DFT code, 7 runs (181 atoms): 41 to 49 s each on one H100."]}